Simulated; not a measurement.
{"formula": "BeGeAs2", "space_group": "I-42d", "property": "surface energy and band edges", "of": {"face": "(1 0 1)", "terminations": ["half a plane of As, with Be at 0.60 Å beneath it as cut", "half a plane of As, with Be at 0.60 Å beneath it as cut"]}, "method": {"name": "r²SCAN on a slab, with HSE06 for the band edges that are marked so", "program": "dft", "known_error": "In our tests on ten faces, ionisation energies were on average 0.4 eV off in HSE06 and 0.8 in r²SCAN, and up to 1.1 and 1.7 too low (MgO), and seven faces' affinities 0.3 and 0.4 eV off on average, and up to 0.9 and 1.2; the surface energy is untested."}, "notes": ["The band edges are the crystal's own, and leave out the face's states in the gap, which either side may hold.", "The cut leaves half of one plane on each side, and a face that ends in a whole plane can have very different values.", "The cut breaks 9.2 Be–As (2.26 Å) and 3.1 Ge–As (2.43 Å) bonds per nm², for the two new faces together.", "The slab's two sides end in the same planes, but their atoms may lie differently, so its energy and stress are their means, and any pair of numbers has one for each.", "The slab is bare and stoichiometric. A learned potential (PET-OMat) chose its cut and starting positions, from which r²SCAN relaxed it, with its middle held. A reconstruction may have been missed."], "structure": {"cell": {"a": 5.4, "c": 10.849}, "sites": [["Be", "4a", 0, 0, 0], ["Ge", "4b", 0, 0, 0.5], ["As", "8d", 0.2217, 0.25, 0.125]], "relaxed_in": "r²SCAN", "starting_structure": "a calculated one from the Materials Project", "slab": {"atoms": 80, "thickness_A": 24.2, "surface_cell": {"a": 6.63, "b": 10.12, "gamma": 102.8}}}, "values": {"mean_surface_energy_J_per_m2": 1.07, "ionisation_energy_eV": [4.72, 4.69], "electron_affinity_eV": [3.8, 3.76], "ionisation_energy_hse06_eV": [4.88, 4.85], "electron_affinity_hse06_eV": [3.59, 3.55], "empty_surface_states_below_conduction_bottom_eV": 0.67, "mean_tensile_surface_stress_averaged_over_directions_N_per_m": 2.5, "outer_atoms_move_out_from_slab_middle_A": [{"As": -0.12}, {"As": -0.04}]}, "ground_state": {"method": "r²SCAN", "program": "dft", "energy_above_hull_meV_per_atom": 0, "magnetic_order": "none"}, "notes_on_the_results": {"notes": ["Relaxing forms new Be–Ge bonds of 2.49 Å.", "Another cut of this face gives 1.17 J/m², as the mean of its two sides.", "Another cut of this face gives 1.16 J/m², as the mean of its two sides.", "Another cut of this face gives 1.08 J/m².", "The remaining notes are on the crystal's structure and ground state.", "At its size, the gap in r²SCAN is typically 20 to 40% too narrow, by our tests, and can be under half the real one."]}, "run_times": {"this_property": ["The learned potential PET-OMat, first guess at the structure, which DFT may not use (8 atoms): 13 s on 4 vCPUs (AMD EPYC).", "The learned potential PET-OMat, screening and relaxations of candidate slabs, 3 runs (at most 128 atoms): from 57 s (1 face) to 4.8 min (13 faces) on 16 vCPUs (AMD EPYC), summing to 6.9 min.", "r²SCAN relaxation in a fixed cell, 14 runs (cell with vacuum): from 27 s (24 atoms, 16 k-points, 6 steps) to 6.1 min (80 atoms, 21 k-points, 6 steps) on 16 vCPUs (AMD EPYC), summing to 24 min.", "r²SCAN single point, 29 runs: from 14 s (16 atoms, 126 k-points) to 5.3 min (80 atoms, 50 k-points, cell with vacuum) on 16 vCPUs (AMD EPYC), summing to 42 min.", "r²SCAN single point, 7 runs: from 15 s (8 atoms, 225 k-points) to 1.7 min (8 atoms, 1,260 k-points) on 4 vCPUs (AMD EPYC), summing to 5.1 min.", "r²SCAN single point with band energies, 4 runs (cell with vacuum): from 71 s (40 atoms, 25 k-points, bands at 20 k-points) to 3.3 min (80 atoms, 18 k-points, bands at 18 k-points) on 16 vCPUs (AMD EPYC), summing to 9.7 min.", "r²SCAN single point with band energies, 2 runs (8 atoms, bands at 1 k-point): 8 s (5×5×5 k-mesh) and 9 s (147 k-points) on 4 vCPUs (AMD EPYC).", "HSE06 single point with band energies (8 atoms, 5×5×5 k-mesh, bands at 4 k-points): 38 s on 16 vCPUs (AMD EPYC).", "HSE06 single point, 5 runs (cell with vacuum): from 6.4 min (24 atoms, 9 k-points) to 1.7 h (48 atoms, 6 k-points) on 16 vCPUs (AMD EPYC), summing to 2.8 h.", "HSE06 single point, unfinished (48 atoms, 8 k-points, cell with vacuum): 5.0 h on 16 vCPUs (AMD EPYC).", "Together these used 148 vCPU-hours.", "These runs were for 7 cuts of its faces together."]}}